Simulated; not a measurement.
{"series": "Interstitial O in the middle of the oxide, for amorphous Al₂O₃ between electrodes, by the electrode", "what_changes": "the electrode", "about": "These values are gathered from the members' own records, and the series may have further members that aren't given here. A pair of members is compared in the methods that have both. The methods disagree on it if two put it in opposite orders, each by more than any stated margin, and it's otherwise too close to tell if one is within that margin. Signs are counted likewise. A percentage is null where the mean size is within the margin. Agreement between methods doesn't show that they're right.", "quantities": [{"quantity": "the formation energy at the electrode's Fermi level, with atoms from their elements, in eV", "methods_and_checks": ["Plane-wave PAW DFT, with waves that fade out about a cutoff of 510 eV and end at 561, a shifted 2×2×1 k-mesh and 0.2 eV of Gaussian smearing, extrapolated to none. The meta-GGA r²SCAN relaxed all the atoms, and so did the screened hybrid HSE06 for a defect that was put over 3.5 Å into the oxide. The other values, with the meta-GGA LAK's and the GGA PBEsol's, are single points on r²SCAN's structures. Each functional's last run had a search for lower electronic states, and a free spin unless a note says otherwise. A hybrid gives the oxide the widest gap of these, and is the least suited to the metal. Against 10 measured barriers for electrons, in stacks with stoichiometric interfaces, HSE06 was 1.34 eV off on average (42% of their size), mostly too low. That failed our check, as it did no better between like cases than predicting no change. Against 8 measured barriers for electrons, in stacks with oxidised interfaces, HSE06 was 0.80 eV off on average (25% of their size), mostly too low. That failed our check, as it did no better between like cases than predicting no change. A defect's shift of the barrier had the measured sign in 9 of 9 cases in HSE06, as a median over sites, though 7 of those medians were under 0.1 eV. No formation energy or size of a shift was checked. The members also differ in their sites' own bonding. Each stack has its own density, of 6 to 11 × 10¹³ defects per cm², and no energy is corrected to a lone defect."], "members": [{"member": "Mo(110) with 6.2 more O per nm², 6.2 Å from the electrode's outer plane at interface 1, in the amorphous Al₂O₃", "note": "Its charge state is −2 in HSE06, LAK and r²SCAN. In HSE06 and r²SCAN the bonding also changed over 5 Å from the defect (Al186–O190), which is particular to this model, and the bands' shifts include that dipole. By a continuum model that is good to about a factor of two, with a charge of −2 its periodic copies raise the formation energy by roughly 0.3 eV, against a lone defect's between the same electrodes. ", "HSE06": -3.22, "LAK": -3.69, "r²SCAN": -3.65}, {"member": "Mo(110), 8.8 Å from the electrode's outer plane at interface 1, in the amorphous Al₂O₃", "note": "Its charge state is −2 in HSE06, LAK and r²SCAN. In r²SCAN Al219 has left its site, 7.5 Å from the electrode's outer plane at interface 2, in the amorphous Al₂O₃, for a place 2.1 Å away and 8.2 Å from the electrode's outer plane at interface 2, in the amorphous Al₂O₃. O161 also moved by over 1.7 Å. So the values are of the defect together with that rearrangement. In HSE06 and r²SCAN the bonding also changed over 5 Å from the defect (7 bonds), which is particular to this model, and the bands' shifts include that dipole. Atoms there moved by up to 1.9 Å, so in another cell the energy could differ by half an eV or more. By a continuum model that is good to about a factor of two, with a charge of −2 its periodic copies raise the formation energy by roughly 0.5 eV, against a lone defect's between the same electrodes. ", "HSE06": -3.86, "LAK": -3.98, "r²SCAN": -4.17}, {"member": "Ru(0001), 8.3 Å from the electrode's outer plane at interface 1, in the amorphous Al₂O₃", "note": "Its charge state is −2 in HSE06, LAK and r²SCAN. In HSE06 and r²SCAN the bonding also changed over 5 Å from the defect (6 bonds), which is particular to this model, and the bands' shifts include that dipole. Atoms there moved by up to 0.7 Å, so in another cell the energy could differ by half an eV or more. By a continuum model that is good to about a factor of two, with a charge of −2 its periodic copies raise the formation energy by roughly 0.6 eV, against a lone defect's between the same electrodes. With a free spin HSE06 makes a false magnet of this electrode (0.30 μB on its average atom), so its values here have no spin. In LAK the spins of far atoms differ from the clean stack's, which adds noise to that energy. ", "HSE06": -2.37, "LAK": -2.48, "r²SCAN": -2.58}, {"member": "TaN(001) with 4.8 more O per nm², 8.8 Å from the electrode's outer plane at interface 2, in the amorphous Al₂O₃", "note": "Its charge state is −2 in HSE06, LAK and r²SCAN. In HSE06 and r²SCAN the bonding also changed over 5 Å from the defect (O143–Al285), which is particular to this model, and the bands' shifts include that dipole. By a continuum model that is good to about a factor of two, with a charge of −2 its periodic copies raise the formation energy by roughly 0.4 eV, against a lone defect's between the same electrodes. In r²SCAN this glass's bands lie about 0.4 eV higher in its middle than near its faces, which a charged defect feels, and which the given edges average out. ", "HSE06": -2.32, "LAK": -2.66, "r²SCAN": -2.76}, {"member": "TiN(001) with 5.2 more O per nm², 9.0 Å from the electrode's outer plane at interface 2, in the amorphous Al₂O₃", "note": "Its charge state is −2 in HSE06, LAK and r²SCAN. In HSE06 and r²SCAN the bonding also changed over 5 Å from the defect (9 bonds), which is particular to this model, and the bands' shifts include that dipole. Atoms there moved by up to 0.9 Å, so in another cell the energy could differ by half an eV or more. By a continuum model that is good to about a factor of two, with a charge of −2 its periodic copies raise the formation energy by roughly 0.5 eV, against a lone defect's between the same electrodes. ", "HSE06": 0.05, "LAK": -0.1}, {"member": "TiN(001), 7.4 Å from the electrode's outer plane at interface 1, in the amorphous Al₂O₃", "note": "Its charge state is −2 in HSE06, LAK and r²SCAN. In r²SCAN Al289 has left its site, 7.2 Å from the electrode's outer plane at interface 1, in the amorphous Al₂O₃, for a place 1.7 Å away and 7.1 Å from the electrode's outer plane at interface 1, in the amorphous Al₂O₃. So the values are of the defect together with that rearrangement. In HSE06 and r²SCAN the bonding also changed over 5 Å from the defect (10 bonds), which is particular to this model, and the bands' shifts include that dipole. Atoms there moved by up to 0.7 Å, so in another cell the energy could differ by half an eV or more. By a continuum model that is good to about a factor of two, with a charge of −2 its periodic copies raise the formation energy by roughly 0.4 eV, against a lone defect's between the same electrodes. In r²SCAN this glass's bands lie about 0.6 eV lower in its middle than near its faces, which a charged defect feels, and which the given edges average out. ", "HSE06": -5.29, "LAK": -5.78, "r²SCAN": -5.63}, {"member": "W(110) with 6.2 more O per nm², 8.6 Å from the electrode's outer plane at interface 1, in the amorphous Al₂O₃", "note": "Its charge state is −2 in HSE06, LAK and r²SCAN. In HSE06 and r²SCAN the bonding also changed over 5 Å from the defect (Al216–O254), which is particular to this model, and the bands' shifts include that dipole. By a continuum model that is good to about a factor of two, with a charge of −2 its periodic copies raise the formation energy by roughly 0.5 eV, against a lone defect's between the same electrodes. ", "HSE06": -3.53, "LAK": -3.91, "r²SCAN": -3.83}]}]}